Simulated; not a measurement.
{"formula": "WO2Cl2", "space_group": "Pmc2_1", "property": "large polarons", "method": {"name": "r²SCAN+rVV10, by Fröhlich's model and Feynman's solution of it, from the band masses, the Born charges and the vibrations at Γ, with the response to a field in r²SCAN", "program": "dft", "known_error": "In our tests on six simple semiconductors and halides, the electrons' coupling lay within 20% of the value that follows from measurements in five (listed by Devreese, arXiv:cond-mat/0004497) and was half of it in CuCl (whose measured phonon we took from memory), and holes, edges of d or f bands and compounds of Pb, Bi or Po weren't tested."}, "notes": ["Spin–orbit coupling is left out. Where an edge is made of the levels of W, other than s levels, it can change that carrier's mass severalfold, and the other values change with the mass.", "Masses are in electron masses, at the polar phonons' energy from each band edge, and α is the Fröhlich coupling. The model leaves out short-range forces, which can trap a carrier whatever its α.", "Here k is in the reciprocal vectors of the cell that is given.", "The remaining notes are on the crystal's structure and ground state.", "The gap in r²SCAN+rVV10 is typically 20 to 30% too narrow, by our tests."], "caution": "Some of these results are doubtful; see the notes after them.", "structure": {"cell": {"a": 7.978, "b": 3.865, "c": 7.623}, "sites": [["W", "2a", 0, 0.0554, 0], ["O", "2a", 0, 0.0071, 0.2308], ["O", "2a", 0, 0.4925, 0.483], ["Cl", "4c", 0.2838, 0.0165, 0.4664]], "relaxed_in": "r²SCAN+rVV10", "starting_structure": "a calculated one from the Materials Project"}, "values": {"electron_frohlich_coupling": 1.91, "electron_polaron_binding_meV": 122, "electron_polaron_mass_m_e": 1.4, "hole_frohlich_coupling": 2.94, "hole_polaron_binding_meV": 197, "hole_polaron_mass_m_e": null, "mean_longitudinal_polar_phonon_meV": 64}, "ground_state": {"method": "r²SCAN+rVV10", "program": "dft", "energy_above_hull_meV_per_atom": 17, "magnetic_order": "none"}, "notes_on_the_results": {"notes": ["ε∞ is 3.50 and ε₀ is 6.48, and 1/ε∞ − 1/ε₀, as a mean over directions, is 0.125. The longitudinal polar modes that screen most lie between 17 and 114 meV. One mean stands for them only roughly.", "Electrons, at Γ: the conductivity mass is 0.76, and α uses ⟨√m⟩² = 1.2. Summed over the polar modes, α is 1.91, and with a mean phonon of 62 meV the length √(ħ/2mω) is 7.1 Å. The polaron is bound by 122 meV, and its mass is 1.4. With the band's anisotropy, the coupling adds to the polaron's mass, to first order, as α = 2.97 would in a round band. By direction and band, the masses run from about 0.36 to 100 or more, so one mass stands for them only roughly. Many carriers would lie further from the edge than the band was followed, so the conductivity mass and the polaron's mass are rough.", "Holes, at the zone-boundary point k = (0.5, 0.5, 0): the conductivity mass is 2.0, and α uses ⟨√m⟩² = 2.4. Summed over the polar modes, α is 2.94, and with a mean phonon of 64 meV the length √(ħ/2mω) is 4.9 Å. The polaron is bound by 197 meV, and its mass is 4.6. With the band's anisotropy, the coupling adds to the polaron's mass, to first order, as α = 4.05 would in a round band. By direction and band, the masses run from about 0.91 to 15 or more, so one mass stands for them only roughly. So heavy a carrier, with so short a length, may really be a small polaron, which this model doesn't describe. Another valley at the zone-boundary point k = (0.5, 0, 0), 0.06 eV further from the gap, is left out. By another interpolation of the bands, summed over the whole zone with any other valleys, the conductivity mass is about 2.4 instead, so the polaron's mass counts as no value.", "Each band within 0.12 eV of an edge is calculated out to 0.4 Å⁻¹ from it, and interpolated smoothly between the calculated directions. The conductivity mass is from the carriers' mean squared speed in those bands, by Boltzmann's weights. Their kT is set to two fifths of the phonons' energy, so that a parabolic band's current would be carried at that energy.", "For the coupling and the range of masses, a band is taken as a parabola in each direction, which understates α and the polaron's mass where it flattens further out. Where it doesn't reach the phonons' energy, the parabola is fitted where it comes nearest to that, and is rough. In the coupling, a split-off band counts by its Boltzmann factor at 300 K, or is left out if it's over 0.04 eV away and flat in some direction. A polaron's mass is the conductivity mass times the factor that Feynman's whole solution gives for the ellipsoid that best fits its band.", "The stiffness against its softest strain is too small, or too uncertain, to tell whether the structure is mechanically stable.", "The remaining notes are on the crystal's structure and ground state.", "The crystal lies 17 meV per atom above another structure of this formula, one from our own calculations in space group Cc."]}, "run_times": {"this_property": ["r²SCAN+rVV10 finite-difference Γ-point phonons with their ground state (10 atoms, 72 k-points): 45 s on 16 vCPUs (AMD EPYC).", "r²SCAN DFPT permittivity and Born charges with their ground state (10 atoms, 72 k-points, further k-points of its own for the field's response): 21 s on 16 vCPUs (AMD EPYC).", "r²SCAN+rVV10 single point with band energies, 5 runs (10 atoms, 40 k-points): from 9 s (bands at 11 k-points) to 18 s (bands at 56 k-points) on 4 vCPUs (AMD EPYC), summing to 69 s.", "r²SCAN+rVV10 single point with band energies (10 atoms, 40 k-points, bands at 338 k-points): 2.1 min on 4 vCPUs (Intel Xeon).", "Together these used 30 vCPU-minutes."]}}